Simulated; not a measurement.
{"formula": "CuIrS4", "space_group": "P2_1/c", "property": "electric field gradients and quadrupole couplings", "method": {"name": "r²SCAN", "program": "dft", "known_error": "These runs use's own PAW data, which differ from the ground state's."}, "notes": ["The gradients are for atoms at rest. Vzz is the tensor's principal value of largest size. A coupling is the size of eQVzz/h, for the isotope's tabulated quadrupole moment Q (Stone, IAEA, INDC(NDS)-0833, 2021). A site's number counts its element's sites in the structure's order.", "Spin–orbit coupling is left out, which can move the gradients at and beside Ir. In our tests it moved some heavy elements' by next to nothing, and Bi's in Bi₂Se₃ by over half.", "The remaining notes are on the crystal's structure and ground state.", "r²SCAN puts Cu's and Ag's filled d levels too high, so such a compound's gap is typically 0.6 to 1.1 eV too narrow, and can close."], "caution": "Some of these results are doubtful; see the notes after them.", "values": {"sites": {"Cu": {"Vzz_1e21_V_per_m2": 2.26, "asymmetry": 0.49, "isotope": "63Cu", "quadrupole_coupling_size_MHz": 12.0, "highest_NQR_line_MHz": 6.26}, "Ir": {"Vzz_1e21_V_per_m2": -5.53, "asymmetry": 0.85, "Vzz_axis": "at 67° to its shortest bond (to S)", "isotope": "191Ir", "quadrupole_coupling_size_MHz": 109, "highest_NQR_line_MHz": 60.8}, "S1": {"Vzz_1e21_V_per_m2": 19.0, "asymmetry": 0.7, "isotope": "33S", "quadrupole_coupling_size_MHz": 31.8, "highest_NQR_line_MHz": 17.2}, "S2": {"Vzz_1e21_V_per_m2": 15.0, "asymmetry": 0.76, "isotope": "33S", "quadrupole_coupling_size_MHz": 25.1, "highest_NQR_line_MHz": 13.7}}}, "structure": {"cell": {"a": 5.797, "b": 5.716, "c": 5.707, "beta": 91}, "sites": [["Cu", "2a", 0, 0, 0], ["Ir", "2d", 0.5, 0, 0.5], ["S", "4e", 0.1094, 0.1009, 0.3954], ["S", "4e", 0.397, 0.6158, 0.3833]], "relaxed_in": "r²SCAN", "starting_structure": "a calculated one from the Alexandria database"}, "ground_state": {"method": "r²SCAN", "program": "dft", "energy_above_hull_meV_per_atom": 55, "magnetic_order": "none"}, "notes_on_the_results": {"notes": ["By Löwdin's projections in the DFT code, Ir's d orbitals hold 7.85 electrons, and dxy + dx²−y² − (dxz + dyz)/2 − dz² is −0.13, with z along the axis of Vzz. These counts move charge from anions to cations, so they compare only between sites with like neighbours, and to about 0.03 electron. A positive imbalance makes Vzz more positive, but uneven p orbitals, which aren't counted, often outweigh it.", "The gradient at Ir is less sure than the known error says.", "At Cu, S1 and S2, a coarser mesh of k-points may change the gradient by up to a quarter, or by 0.04 × 10²¹ V/m² where it is small.", "Where the asymmetry is near 1, Vzz's sign and axis say little."]}, "run_times": {"this_property": ["r²SCAN single point with electric field gradients (12 atoms, 1,008 k-points): 2.0 min on 4 vCPUs (Intel Xeon).", "r²SCAN single point with electric field gradients on a coarser k-mesh as a check (12 atoms, 432 k-points): 28 s on 4 vCPUs (Intel Xeon).", "r²SCAN single point (12 atoms, 432 k-points): 16 s on 16 vCPUs (AMD EPYC).", "Together these used 14 vCPU-minutes."]}}